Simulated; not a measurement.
{"material": "amorphous Si₆₈H₂₀N₁₂ at 2.154 g/cm³", "nominal_atomic_percent": {"H": 20.0, "N": 12.0, "Si": 68.0}, "how_its_cells_were_made": "Learned potentials (NEPs) cooled 6 melts of about 116 atoms (starting temperature 2900 to 3300 K) at 6.3 to 28 K/ps, at the stated density. Of several coolings of each, the amorphous one of lowest energy was annealed by the learned potential PET-MAD. The amorphous ones were 6 from NEP89. VASP, in r²SCAN+rVV10 without spin, then relaxed each glass's atoms at 0 K. Springs hindered gas molecules from forming while it was hot. The density is an input. So fast a quench leaves far more dangling bonds than a real film has, and the composition may really crystallise or unmix.", "cell": "Number 1 of 6. One cell's values scatter about the glass's.", "atoms_in_the_cell": {"H": 24, "N": 14, "Si": 80}, "structure": {"method": "A learned potential's quench, last relaxed in r²SCAN+rVV10 by our DFT code.", "cubic_cell_side_angstrom": 12.39, "positions_angstrom": {"H": [[3.94, 7.36, 2.6], [5.68, 8.64, 10.99], [9.41, 5.87, 11.58], [9.79, 9.71, 6.29], [11.71, 7.17, 6.02], [6.91, 10.49, 11.64], [4.97, 3.55, 10.47], [7.23, 10.01, 9.32], [10.66, 6.91, 3.84], [9.66, 9.19, 4.2], [10.12, 9.42, 8.94], [7.71, 10.13, 6.89], [2.03, 10.93, 9.13], [4.37, 2.15, 8.45], [5.94, 11.58, 7.6], [11.39, 10.48, 4.58], [9.28, 7.8, 5.71], [9.79, 12.05, 10.53], [0.01, 5.78, 8.13], [1.45, 3.47, 11.3], [4.23, 4.98, 8.74], [0.96, 2.47, 9.55], [8.4, 12.19, 0.19], [0.04, 4.17, 7.0]], "N": [[0.3, 6.51, 2.12], [5.4, 7.58, 8.57], [0.0, 5.11, 4.55], [7.81, 6.55, 7.49], [2.54, 6.82, 7.94], [9.83, 5.35, 5.77], [6.01, 7.85, 5.81], [3.77, 9.16, 6.94], [0.17, 8.5, 8.45], [11.83, 3.85, 2.01], [5.09, 6.17, 10.95], [7.71, 7.2, 10.22], [2.91, 8.58, 9.6], [10.27, 6.77, 9.08]], "Si": [[6.66, 6.87, 4.48], [8.68, 3.94, 9.29], [1.47, 11.31, 2.92], [2.21, 9.48, 6.1], [5.35, 11.96, 1.3], [4.65, 1.41, 2.67], [0.37, 12.19, 8.08], [8.24, 4.43, 1.78], [2.74, 11.39, 4.87], [2.84, 10.19, 10.16], [10.58, 10.59, 1.32], [8.6, 6.28, 9.02], [4.79, 2.55, 0.59], [2.2, 4.75, 11.42], [2.05, 9.49, 1.48], [10.82, 0.38, 6.87], [6.14, 6.84, 7.22], [8.39, 2.47, 11.08], [2.55, 7.67, 4.71], [0.39, 9.9, 7.44], [7.53, 0.42, 1.24], [4.07, 0.48, 11.97], [11.52, 5.49, 9.3], [3.53, 0.9, 8.55], [1.28, 2.16, 5.22], [4.78, 5.11, 6.4], [0.96, 4.38, 5.84], [0.6, 6.41, 10.95], [5.98, 7.44, 10.18], [10.18, 8.45, 0.45], [10.54, 4.55, 0.96], [11.49, 2.15, 1.56], [4.24, 4.83, 10.21], [11.23, 1.95, 5.2], [6.2, 2.09, 4.28], [3.59, 4.56, 0.88], [4.97, 6.33, 0.29], [5.77, 3.06, 6.36], [10.97, 3.22, 9.37], [4.0, 8.21, 1.36], [1.28, 10.3, 11.86], [3.77, 8.06, 8.24], [11.16, 6.19, 5.04], [2.59, 5.98, 6.43], [9.52, 3.63, 5.62], [5.24, 4.86, 4.11], [5.42, 9.8, 2.18], [4.93, 10.74, 4.26], [7.21, 8.33, 2.67], [12.04, 9.83, 2.95], [0.97, 7.92, 2.91], [2.17, 0.49, 6.62], [1.1, 0.95, 1.73], [8.52, 7.07, 11.78], [9.98, 1.38, 3.25], [11.04, 8.31, 9.29], [1.7, 0.27, 11.97], [8.54, 0.35, 10.06], [6.69, 12.23, 4.75], [2.51, 2.15, 3.19], [11.52, 6.65, 0.86], [2.88, 4.46, 3.05], [8.43, 11.99, 3.26], [0.5, 4.93, 2.9], [12.0, 8.61, 11.41], [10.99, 10.56, 6.08], [4.63, 11.76, 9.99], [7.99, 2.94, 7.3], [6.87, 11.1, 10.27], [8.56, 6.51, 5.92], [9.06, 9.76, 2.97], [8.69, 0.71, 7.76], [1.47, 1.09, 9.74], [10.59, 2.85, 11.76], [7.13, 2.67, 0.59], [7.24, 11.54, 6.86], [4.65, 8.82, 5.48], [1.52, 7.58, 9.12], [8.32, 3.05, 3.69], [7.16, 6.5, 1.19]]}}, "density": {"method": "It's an input.", "g_per_cm3": 2.15}, "pressure": {"method": "The static pressure at that density, in r²SCAN+rVV10 by our DFT code.", "known_error": "It was within 1.5 GPa of VASP's in 19 films. It depends on the quench, and isn't a prediction of a deposited film's stress.", "gpa": 0.8}, "thermal_conductivity": {"method": "Calculated by the harmonic theory of Allen and Feldman, in r²SCAN+rVV10 without spin, by our plane-wave PAW DFT code. That relaxed the cell's atoms again at its volume, to 0.003 eV/Å, and found its force constants by perturbation theory, at 500 eV and the k-point (¼, ¼, ¼). They were interpolated to 4×4×4 wavevectors. The long-ranged forces of the Born charges are left out in this cell, where the filled and empty levels at that k-point, which may be a defect's, lie within 0.5 eV, and the levels there are smeared by 0.05 eV. A mode's diffusivity sums its couplings to the others by the heat flux, and we gave that sum's delta function a Gaussian's standard deviation of 1.2 meV, which is four spacings of the lower half of the modes. The modes have Bose–Einstein statistics, and the structure is frozen at every temperature. Anharmonicity, the long free paths of sound waves, any electrons' heat and a film's interfaces are left out.", "known_error": "It failed its check, and can read far too low. For 17 films of silicon nitride, silicon and carbon at room temperature, it gave a median 0.7 of the measured value, and 0.4 to 1.0 for eight in ten. It told them apart no better than one constant does. Hydrogenated silicon came out at a third of the measured value, and a bulk diamond-like carbon at under a tenth. Three carbon films read 0.8 to 1.5 at room temperature, and 0.4 to 0.9 at 100 K.", "at_300_k_w_per_m_k": 0.577, "along_x_y_and_z_at_300_k_w_per_m_k": [0.621, 0.527, 0.582], "by_temperature_w_per_m_k": {"100 K": 0.336, "150 K": 0.445, "200 K": 0.51, "250 K": 0.551, "300 K": 0.577, "400 K": 0.607, "500 K": 0.622, "600 K": 0.632}}, "run_times": ["r²SCAN+rVV10 relaxation, perturbation theory and Allen–Feldman sums in our DFT code (118 atoms): 2,025 s on 16 vCPUs (Intel Xeon)."]}